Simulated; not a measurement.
{"material": "BaPtGe3", "space_group": "I4mm (107)", "method": "Plane-wave PAW DFT in our DFT code, on a perfect, fully ordered crystal, which may really be disordered, or stable only at another pressure or temperature. The main method, r²SCAN, relaxed it at 0 K within its space group, and searched its primitive cell for a lower electronic or magnetic state. Its Fermi surface is in r²SCAN, PBEsol, LAK (the meta-GGA of Lebeda, Aschebrock and Kümmel), HSE06 and r²SCAN with spin–orbit coupling, all from that structure and any moments, with no further search. Spin–orbit coupling is left out unless it's named. The interpolated bands were cut into sheets at a row of energies, for a thermal mean at 295 K, and Chambers's formula was summed over the electrons' semiclassical orbits on them, without magnetic breakdown. Except in any section on phonons, the scattering isn't calculated. Every state is assumed to have either the same mean free path λ or the same relaxation time, whose size then cancels from the weak-field Hall coefficient. In r²SCAN with spin–orbit coupling the sheets are the program's coarser ones, since the run with the usual ones failed. The Hall tensors for assumed scattering in r²SCAN with spin–orbit coupling, at 295 K, and any bands' parts of them, come instead from further runs, in which our own code summed the weak-field limit of Chambers's formula over the sheets' triangles, with no orbits. Those sheets were cut at the usual accuracy, though in r²SCAN with spin–orbit coupling without the program's optional refinement.", "definitions": "The Hall tensor R is that of E = (R B) × J, and is negative for electrons. Its mean is a third of its trace. The Hall density is 1/|eR|, from that mean, and counts the carriers only for a single round pocket. ρλ is the resistivity times an equal path, and its mean is that of the mean conductivity. The Hall mobility is the size of the mean R over the mean resistivity, so in an anisotropic metal it mixes directions. It's left out where the anisotropy is extreme, or puts it above the mobility for every choice of axes. The ballistic conductance is per area of the named plane. x lies along a, y in the plane of a and b, and z at right angles to both.", "tests": "Our tests, as shares of a Hall tensor's largest component (or of 0.5e-10 m³/C, if that is more), for assumed scattering: in the main method, finer meshes and sheets moved about 4,000 metals' tensors at 0 K by a median 0.3%, about one in 100 by over 10%, and the worst by 56%. Our own sum over the triangles stands in for the orbits where the usual sheets failed, where ρλ differs over tenfold between directions, or where the tensors at 0 and 295 K lie very far apart. In PBEsol, VASP with BoltzTraP2 repeated 131 cells of up to 8 atoms within a median 2.5% for equal paths and 5% for equal times, though a tenth were over about 20% off, and the worst 73%. The finer settings moved the mean transverse magnetoresistance at 100 T nm by a median 0.3% of itself and up to 20%, where it's over 0.001%. HSE06's k-mesh is twice as coarse as the others', and neither it nor the phonons' meshes were tested.", "lab_check": "Our Hall coefficients missed their lab check, which was fixed beforehand for equal paths. In 15 nonmagnetic compounds at room temperature, two of them silicides and none an aluminide, the main method's differed from the measured ones by a median 59%, with one sign wrong, and 5 of 14 elements' signs were wrong too. For equal times the compounds' differed by 57%, with no sign wrong. With the phonons' own scattering they differed by 39%, with no sign wrong, in the 14 that gave a value. Most of the measurements are of films or were read off figures, and three doubtful ones were left out. Other studies of three of our worst misses, which we looked for only afterwards, differ from those used by up to tenfold and lie nearer to ours, so these figures may overstate our errors up to twofold.", "series": ["Crystals in I4mm with 1 Ba, 1+2 Ge and 1 X in the primitive cell: Hall coefficients", "Crystals in I4mm with 1 Ba, 1 Pt and 1+2 X in the primitive cell: Hall coefficients"], "doubts": ["Some of these results are doubtful; see the notes after them."], "with_the_phonons'_scattering": "Its phonons weren't calculated, so its stability is unchecked too.", "Hall_coefficient_at_295_K_for_assumed_scattering_1e-10_m3_C": {"r²SCAN": {"equal_mean_free_paths": {"field along a": -0.06, "field along c": 4.04, "mean": 1.3}, "equal_relaxation_times": {"field along a": 2.76, "field along c": 5.42, "mean": 3.65}}, "PBEsol": {"equal_mean_free_paths": {"field along a": 0.127, "field along c": 4.39, "mean": 1.55}, "equal_relaxation_times": {"field along a": 2.38, "field along c": 5.66, "mean": 3.47}}, "LAK": {"equal_mean_free_paths": {"field along a": -0.049, "field along c": 4.05, "mean": 1.32}, "equal_relaxation_times": {"field along a": 2.96, "field along c": 5.55, "mean": 3.82}}, "HSE06": {"equal_mean_free_paths": {"field along a": -0.077, "field along c": 4.35, "mean": 1.4}, "equal_relaxation_times": {"field along a": 2.69, "field along c": 5.66, "mean": 3.68}}, "r²SCAN with spin–orbit coupling": {"equal_mean_free_paths": {"field along a": 0.24, "field along c": 3.65, "mean": 1.38}, "equal_relaxation_times": {"field along a": 2.77, "field along c": 4.8, "mean": 3.45}}}, "its_mean_for_equal_paths": {"sign": "All 5 methods with a value have it positive, though they share that assumption.", "range_across_methods_1e-10_m3_C": 0.25, "as_percent_of_their_mean_size": 18.0}, "from_that_mean": {"r²SCAN": {"sign": "as of holes", "Hall_density_1e22_per_cm3": 4.78, "Hall_density_per_atom": 1.04, "Hall_mobility_for_each_nm_of_path_cm2_V_s": 0.723}, "PBEsol": {"sign": "as of holes", "Hall_density_1e22_per_cm3": 4.03, "Hall_density_per_atom": 0.873, "Hall_mobility_for_each_nm_of_path_cm2_V_s": 0.857}, "LAK": {"sign": "as of holes", "Hall_density_1e22_per_cm3": 4.73, "Hall_density_per_atom": 1.03, "Hall_mobility_for_each_nm_of_path_cm2_V_s": 0.737}, "HSE06": {"sign": "as of holes", "Hall_density_1e22_per_cm3": 4.46, "Hall_density_per_atom": 0.967, "Hall_mobility_for_each_nm_of_path_cm2_V_s": 0.778}, "r²SCAN with spin–orbit coupling": {"sign": "as of holes", "Hall_density_1e22_per_cm3": 4.53, "Hall_density_per_atom": 0.981, "Hall_mobility_for_each_nm_of_path_cm2_V_s": 0.729}}, "by_band_in_r²SCAN_for_equal_paths": {"about": "The bands near the Fermi level, upwards in energy, but for those with next to no part. Two that a screw axis sticks together on a face of the zone count as one.", "bands": [{"percent_of_the_conductivity": 7.5, "part_of_the_mean_Hall_coefficient_1e-10_m3_C": 1.35}, {"percent_of_the_conductivity": 38.3, "part_of_the_mean_Hall_coefficient_1e-10_m3_C": 3.57}, {"percent_of_the_conductivity": 54.2, "part_of_the_mean_Hall_coefficient_1e-10_m3_C": -3.62}]}, "magnetoresistance": {"about": "The rise of the resistivity in a field, in % and to no finer than 0.001, for equal paths. It depends only on the field times the path. A mean is over fields and currents along x, y and z. These values have no lab check.", "transverse_mean": {"r²SCAN": {"100 T nm": 1.5, "1000 T nm": 40.0}, "PBEsol": {"100 T nm": 1.6, "1000 T nm": 41.0}, "LAK": {"100 T nm": 1.4, "1000 T nm": 38.0}, "HSE06": {"100 T nm": 1.5, "1000 T nm": 40.0}, "r²SCAN with spin–orbit coupling": {"100 T nm": 1.4, "1000 T nm": 39.0}}, "longitudinal_mean": {"r²SCAN": {"100 T nm": 0.68, "1000 T nm": 13.0}, "PBEsol": {"100 T nm": 0.72, "1000 T nm": 14.0}, "LAK": {"100 T nm": 0.66, "1000 T nm": 13.0}, "HSE06": {"100 T nm": 0.68, "1000 T nm": 13.0}, "r²SCAN with spin–orbit coupling": {"100 T nm": 0.7, "1000 T nm": 13.0}}, "in_r²SCAN_at_100_T_nm": {"field along x": {"current along x": 0.82, "current along y": 1.3, "current along z": 0.76}, "field along y": {"current along x": 1.3, "current along y": 0.82, "current along z": 0.76}, "field along z": {"current along x": 2.4, "current along y": 2.4, "current along z": 0.4}}}, "Fermi_surface": {"r²SCAN": {"rho_lambda_1e-16_ohm_m2": {"along a": 16.6, "along c": 21.9, "mean": 18.1}, "mean_speed_1e5_m_s": 8.08, "ballistic_conductance_1e15_S_m2": {"(001)": 0.345, "(100)": 0.436, "(110)": 0.431, "(101)": 0.43, "(111)": 0.428}}, "PBEsol": {"rho_lambda_1e-16_ohm_m2": {"along a": 16.5, "along c": 22.3, "mean": 18.1}, "mean_speed_1e5_m_s": 7.72, "ballistic_conductance_1e15_S_m2": {"(001)": 0.342, "(100)": 0.437, "(110)": 0.433, "(101)": 0.431, "(111)": 0.43}}, "LAK": {"rho_lambda_1e-16_ohm_m2": {"along a": 16.5, "along c": 21.6, "mean": 17.9}, "mean_speed_1e5_m_s": 8.17, "ballistic_conductance_1e15_S_m2": {"(001)": 0.348, "(100)": 0.441, "(110)": 0.434, "(101)": 0.435, "(111)": 0.431}}, "HSE06": {"rho_lambda_1e-16_ohm_m2": {"along a": 16.4, "along c": 22.3, "mean": 18.0}, "mean_speed_1e5_m_s": 8.86, "ballistic_conductance_1e15_S_m2": {"(001)": 0.342, "(100)": 0.441, "(110)": 0.436, "(101)": 0.433, "(111)": 0.433}}, "r²SCAN with spin–orbit coupling": {"rho_lambda_1e-16_ohm_m2": {"along a": 17.6, "along c": 22.1, "mean": 18.9}, "mean_speed_1e5_m_s": 7.65, "ballistic_conductance_1e15_S_m2": {"(001)": 0.336, "(100)": 0.419, "(110)": 0.403, "(101)": 0.413, "(111)": 0.401}}}, "at_0_K": {"Hall_coefficient_1e-10_m3_C": {"r²SCAN": {"equal_mean_free_paths": {"field along a": -0.134, "field along c": 4.92, "mean": 1.55}, "equal_relaxation_times": {"field along a": 2.74, "field along c": 5.91, "mean": 3.8}}}, "largest_change_of_a_component_with_finer_meshes_and_sheets_in_r²SCAN": {"equal_mean_free_paths": {"1e-10_m3_C": 0.004, "percent_of_the_largest_component": 0.1}, "equal_relaxation_times": {"1e-10_m3_C": 0.001, "percent_of_the_largest_component": 0.0}}}, "second_code": {"method": "VASP 6.6.1's PBEsol bands on the same structure, interpolated by BoltzTraP2 and summed at 295 K by our own code. That interpolation converges slowly where bands cross, so its values on a coarser mesh are given too.", "Hall_coefficient_1e-10_m3_C_from_4200_distinct_k_points": {"equal_mean_free_paths": {"field along a": 0.044, "field along c": 3.59, "mean": 1.23}, "equal_relaxation_times": {"field along a": 2.3, "field along c": 4.6, "mean": 3.07}}, "Hall_coefficient_1e-10_m3_C_from_1928_distinct_k_points": {"equal_mean_free_paths": {"field along a": 0.093, "field along c": 4.23, "mean": 1.47}, "equal_relaxation_times": {"field along a": 2.34, "field along c": 5.4, "mean": 3.36}}, "largest_difference_from_dft's_PBEsol_as_percent_of_its_largest_component": {"equal_mean_free_paths": 18.0, "equal_relaxation_times": 19.0}}, "copper_calculated_likewise": {"Hall_coefficient_at_295_K_1e-10_m3_C": {"with_the_phonons'_scattering": {"r²SCAN": -0.399, "PBEsol": -0.389, "RPBE": -0.477}, "equal_mean_free_paths": {"r²SCAN": -0.357, "PBEsol": -0.358, "LAK": -0.35, "HSE06": -0.375}, "equal_relaxation_times": {"r²SCAN": -0.452, "PBEsol": -0.453, "LAK": -0.444, "HSE06": -0.472}}, "transverse_magnetoresistance_at_100_T_nm_percent": {"r²SCAN": 0.027, "PBEsol": 0.027, "LAK": 0.027, "HSE06": 0.028}}, "structure_in_r²SCAN": {"conventional_cell": {"lengths_A": [4.5928, 4.5928, 10.2687], "angles_deg": [90.0, 90.0, 90.0]}, "primitive_vectors_A": [[-2.2964, 2.2964, 5.1343], [2.2964, -2.2964, 5.1343], [2.2964, 2.2964, -5.1343]], "fractional_sites": [["Ba", 0.9994, 0.9994, 0.0], ["Pt", 0.3505, 0.3505, 0.0], ["Ge", 0.5998, 0.5998, 0.0], ["Ge", 0.7454, 0.2454, 0.5], ["Ge", 0.2454, 0.7454, 0.5]]}, "notes_on_the_results": {"doubts": ["For a field along at least one axis, the Hall coefficient's sign depends on the scattering.", "In r²SCAN its bands' parts of the mean Hall coefficient for equal paths nearly cancel, so unequal scattering could change even its sign."]}, "run_times": ["relaxation of the crystal in our DFT code, with no result as it ran out of memory: 424 s on 32 vCPUs (Intel Xeon).", "r²SCAN relaxation of the crystal, with a search for lower electronic states, in our DFT code (5 atoms): 70 s on one H100.", "r²SCAN Fermi sheets at 295 K, with their orbits in a magnetic field, in our DFT code (5 atoms): 167 s on 16 vCPUs (AMD EPYC).", "r²SCAN Fermi sheets at 0 K, with their orbits in a magnetic field, in our DFT code, 2 runs (5 atoms): 72 to 79 s each on 16 vCPUs (AMD EPYC, Intel Xeon).", "PBEsol Fermi sheets at 295 K, with their orbits in a magnetic field, in our DFT code (5 atoms): 238 s on 16 vCPUs (AMD EPYC 9755).", "LAK Fermi sheets at 295 K, with their orbits in a magnetic field, in our DFT code (5 atoms): 94 s on 16 vCPUs (AMD EPYC).", "HSE06 Fermi sheets at 295 K, with their orbits in a magnetic field, in our DFT code (5 atoms): 334 s on 16 vCPUs (Intel Xeon).", "r²SCAN with spin–orbit coupling Fermi sheets at 295 K, with their orbits in a magnetic field, in our DFT code, in which at least one calculation stopped for want of memory: 126 s on 16 vCPUs (AMD EPYC).", "r²SCAN with spin–orbit coupling Fermi sheets at 295 K, with their orbits in a magnetic field, in our DFT code (5 atoms): 97 s on 16 vCPUs (AMD EPYC).", "r²SCAN with spin–orbit coupling Fermi sheets at 295 K, for the sum over their triangles, in our DFT code (5 atoms): 238 s on 16 vCPUs (Intel Xeon)."]}